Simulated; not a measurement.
{"material": "amorphous ZrO₂", "defect": "interstitial Ca", "method": "These results are calculated by density functional theory, in the hybrid HSE06 unless a key names another functional. The film is modelled by 6 periodic cells, with no surface, which were chosen from 12 for a low energy and a wide gap. First the learned potential PET-MAD-S 1.6 quenched them from the melt at about 70 K/ps, with springs to keep hot anions from pairing. r²SCAN then aged each by keeping whichever of over 100 local disturbances lowered it, and r²SCAN+rVV10 relaxed it to zero stress. Plain r²SCAN then relaxed its atoms once more. Each site is a random hollow of a cell. The film only relaxes about the defect, and isn't melted or annealed with it, so an impurity that was there during growth may be bonded otherwise. The search can move the defect by a bond or more, and to another place at each charge. Our plane-wave PAW DFT code relaxed each charge at fixed volume and spin, first in r²SCAN (500 eV) from distorted starts and from the neighbouring charges' structures, and then in HSE06 (450 eV) from the best of those, at Γ. Spin–orbit coupling and zero-point motion are left out. Charged cells have Kumagai and Oba's correction, and vertical levels that of Gake et al., both in our own code, with the film's dielectric constants from perturbation theory in r²SCAN, at Γ in one to three of its cells.", "known_error": "In our tests, mostly on vacancies, H and main-group guests in oxides and nitrides, a site's thermodynamic level in HSE06 moved by 0.05 eV in VASP at the same structures (root mean square), by 0.2 in a cell four times as large, and by 0.2 with 60% more starts, which moved a mean of six sites by 0.1. Most hardly moved, and a few by 1 eV or more. Those starts moved HSE06's vertical levels by 0.4 eV, and formation energies in both HSE06 and r²SCAN by 0.2, apart from two sites in Si₃N₄. Where we compared them, HSE06's gaps of such cells lay from about 1.5 eV under measured ones (SiO₂ and AlN) to about 1 over (Nb₂O₅), so whether a level near an edge is in a real film's gap isn't settled.", "check_against_measurements": "In HSE06, eleven vertical levels in amorphous oxides were 0.9 eV from measured absorption, photoemission and detrapping energies (root mean square), which misses our bar of 0.6, though an absorption also has the attraction that these leave out. The error in a change was 1.2 eV, against 2.1 for predicting none. HSE06's thermodynamic levels in two silicate glasses failed against redox potentials in melts: under 80% of pairs were in order, and changes were worse than predicting none. A melt compensates each charge and these cells don't, and the errors follow the defect's charge, by about 1 eV for each unit.", "definitions": "A level is the Fermi level at which two relaxed charges are equal in energy, whatever barrier lies between them. A vertical level keeps the atoms of its first charge, and has no attraction between electron and hole. Each method's edges are its own highest filled and lowest empty levels of the same cell with nothing added. They can be tail states, and they and the film's own traps can lie on the miscoordinated atoms that a fast quench leaves. U is the level at which a charge gains an electron less that at which it loses one. It is given only at sites where every carrier is on or beside the defect, and the spin on the Ca changes in both steps with no bond between anions made or broken, so its mean needn't be the difference of the mean levels. A carrier counts as spread if under about half of it lies in a sphere of 15 atoms' volume. So small a cell can't hold a shallow, hydrogen-like state. A state with no unpaired electron is spin-restricted. Each method has its own state of each charge, which is the lowest that it found, except that one with a spread carrier has to be 0.7 eV lower to count, and one with a carrier trapped elsewhere 0.5 eV. Charges that weren't tried can be lower, as the film itself can trap further carriers. A bond is any contact within 0.45 Å of the covalent radii's sum that no third atom bridges at over 80°. Formation energies have the Fermi level at the method's own valence edge, and exchange atoms with fcc Ca. They leave out what the glass itself gained, where undoing the defect shows a gain. If the Ca held all the change, its formal valence would be the charge. An atom's spin or share is that in its Voronoi cell.", "charges_tried": ["+2", "+1", "0"], "site": "6 of 6", "place_angstrom": [8.2, 0.43, 1.2], "the_host_cells_atoms_by_number_of_bonds_in_r2scan": {"O": {"2": 3, "3": 46, "4": 23}, "Zr": {"5": 1, "6": 15, "7": 19, "8": 1}}, "structure_before_relaxing_made_from_the_r2scan_host": {"lattice_angstrom": [[10.994, 0.081, 0.074], [0.081, 10.905, 0.126], [0.074, 0.126, 11.398]], "positions_angstrom": {"O1": [4.86, 6.27, 2.72], "O2": [1.33, 9.78, 9.16], "O3": [1.56, 4.63, 2.19], "O4": [8.63, 9.08, 5.44], "O5": [1.15, 8.59, 0.86], "O6": [3.17, 3.55, 7.18], "O7": [1.29, 1.63, 1.76], "O8": [3.25, 0.79, 4.55], "O9": [8.78, 1.88, 11.35], "O10": [1.94, 6.89, 8.3], "O11": [4.23, 0.2, 7.14], "O12": [4.74, 4.0, 4.58], "O13": [1.36, 8.25, 5.72], "O14": [10.68, 7.02, 3.38], "O15": [9.12, 9.49, 0.29], "O16": [6.85, 5.17, 5.95], "O17": [9.93, 2.84, 2.06], "O18": [4.96, 5.86, 8.53], "O19": [7.55, 9.6, 9.31], "O20": [2.74, 5.62, 5.71], "O21": [7.05, 10.8, 6.62], "O22": [7.15, 7.21, 10.56], "O23": [6.08, 8.7, 4.34], "O24": [2.41, 1.27, 8.63], "O25": [8.53, 10.79, 3.04], "O26": [8.61, 3.41, 7.22], "O27": [5.68, 0.13, 3.44], "O28": [7.58, 5.42, 1.07], "O29": [0.25, 1.06, 4.26], "O30": [7.29, 3.99, 10.38], "O31": [9.87, 10.48, 9.27], "O32": [3.7, 9.11, 5.3], "O33": [3.99, 8.4, 8.26], "O34": [10.1, 6.32, 1.08], "O35": [4.88, 6.81, 5.82], "O36": [9.74, 4.17, 11.08], "O37": [2.22, 6.03, 0.09], "O38": [5.79, 3.35, 7.77], "O39": [5.4, 1.76, 5.48], "O40": [8.26, 4.4, 3.23], "O41": [3.13, 10.69, 11.05], "O42": [10.56, 3.95, 4.82], "O43": [4.65, 7.76, 10.76], "O44": [3.84, 3.52, 2.21], "O45": [0.65, 4.57, 8.17], "O46": [1.56, 3.14, 10.99], "O47": [7.77, 1.54, 8.84], "O48": [0.28, 0.12, 0.01], "O49": [0.97, 2.34, 6.91], "O50": [8.19, 2.13, 5.07], "O51": [9.76, 0.25, 6.69], "O52": [10.43, 7.45, 10.1], "O53": [6.68, 10.76, 0.66], "O54": [9.17, 5.47, 8.89], "O55": [4.88, 5.27, 11.4], "O56": [10.93, 6.08, 6.26], "O57": [7.51, 7.74, 2.2], "O58": [3.2, 4.48, 9.71], "O59": [2.13, 3.36, 4.54], "O60": [9.99, 8.19, 7.39], "O61": [2.49, 6.91, 3.2], "O62": [8.65, 6.5, 4.8], "O63": [4.62, 2.54, 10.69], "O64": [10.85, 9.64, 4.29], "O65": [10.77, 2.22, 9.39], "O66": [2.59, 9.57, 2.97], "O67": [6.43, 2.47, 2.07], "O68": [5.2, 10.3, 9.78], "O69": [3.85, 0.82, 1.68], "O70": [1.78, 10.8, 6.7], "O71": [5.13, 8.7, 1.71], "O72": [6.96, 8.06, 7.41], "Zr73": [1.81, 3.17, 8.94], "Zr74": [4.86, 4.76, 6.45], "Zr75": [8.81, 6.31, 2.68], "Zr76": [0.59, 2.77, 3.28], "Zr77": [10.78, 2.15, 0.3], "Zr78": [8.27, 11.0, 10.63], "Zr79": [2.06, 10.68, 1.35], "Zr80": [8.59, 9.63, 7.56], "Zr81": [4.85, 0.69, 11.36], "Zr82": [5.99, 8.37, 9.26], "Zr83": [1.09, 4.3, 6.12], "Zr84": [8.92, 3.3, 9.26], "Zr85": [1.01, 6.73, 1.73], "Zr86": [5.31, 10.55, 5.5], "Zr87": [2.97, 1.64, 6.38], "Zr88": [1.74, 10.13, 4.79], "Zr89": [10.83, 6.56, 8.28], "Zr90": [9.38, 0.24, 4.6], "Zr91": [4.16, 8.17, 3.35], "Zr92": [8.58, 4.17, 5.24], "Zr93": [4.9, 2.08, 3.3], "Zr94": [6.91, 7.29, 5.61], "Zr95": [7.09, 1.93, 6.89], "Zr96": [8.93, 6.11, 10.81], "Zr97": [6.99, 9.75, 2.47], "Zr98": [0.28, 0.51, 7.99], "Zr99": [10.95, 9.33, 10.79], "Zr100": [10.35, 7.87, 5.25], "Zr101": [8.01, 3.36, 1.32], "Zr102": [3.33, 10.3, 8.94], "Zr103": [2.94, 4.11, 0.49], "Zr104": [3.01, 7.53, 6.56], "Zr105": [3.26, 4.99, 3.58], "Zr106": [5.44, 4.09, 9.67], "Zr107": [3.37, 6.56, 9.74], "Zr108": [5.81, 6.78, 0.9], "Ca109": [8.2, 0.43, 1.2]}}, "gap_in_hse06_ev": 5.24, "gap_in_r2scan_ev": 4.07, "levels": [{"charges": "+2/+1", "above_valence_edge_in_hse06_ev": 4.36, "below_conduction_edge_in_hse06_ev": 0.88, "above_valence_edge_in_r2scan_ev": 3.48, "notes_on_hse06": ["Here a carrier lies mainly on the film's atoms beyond the defect's first neighbours at charge +1, in a trap that the film has anyway or that the defect made."]}, {"charges": "+1/0", "above_valence_edge_in_hse06_ev": 4.5, "below_conduction_edge_in_hse06_ev": 0.74, "above_valence_edge_in_r2scan_ev": 3.68, "notes_on_hse06": ["Here a carrier lies mainly on the film's atoms beyond the defect's first neighbours at charge +1 and 0, in a trap that the film has anyway or that the defect made."]}], "states_in_hse06": [{"charge": "+2", "unpaired_electrons": 0, "lowest_of_the_charges_tried_at_fermi_levels": "below 4.36 eV", "formation_energy_in_r2scan_ev": -8.49, "correction_included_in_hse06_ev": 0.76, "bonds_of_the_added_Ca": "O at 2.23, O at 2.24, O at 2.28, O at 2.38, O at 2.39, O at 2.56 Å", "unpaired_electrons_tried_in_either_method": [0], "starts": {"HSE06": 1, "r²SCAN": 9}, "largest_force_ev_per_angstrom": 0.039, "relaxed_positions_of_atoms_that_moved_over_0.15_angstrom": {"O4": [8.54, 8.88, 5.52], "O5": [0.95, 8.51, 0.88], "O14": [10.63, 7.21, 3.32], "O57": [7.86, 7.96, 2.38], "Zr79": [2.17, 10.79, 1.37], "Zr90": [9.37, 0.46, 4.66], "Zr99": [11.02, 9.34, 10.63], "Ca109": [9.97, -1.64, 2.14]}}, {"charge": "+1", "unpaired_electrons": 1, "carriers": "some trapped elsewhere in the film", "lowest_of_the_charges_tried_at_fermi_levels": "above 4.36 eV and below 4.50 eV", "formation_energy_in_r2scan_ev": -5.01, "correction_included_in_hse06_ev": 0.36, "bonds_of_the_added_Ca": "O at 2.22, O at 2.24, O at 2.27, O at 2.38, O at 2.40, O at 2.56 Å", "atoms_with_most_spin": [{"atom": "Zr74", "spin": 0.31, "from_the_added_atom_angstrom": 8.1, "bonds": "O at 2.10, O at 2.13, O at 2.15, O at 2.19, O at 2.21, O at 2.43, O at 2.48 Å"}, {"atom": "Zr104", "spin": 0.26, "from_the_added_atom_angstrom": 6.2, "bonds": "O at 2.04, O at 2.12, O at 2.13, O at 2.16, O at 2.17, O at 2.19 Å"}], "other_minima": [{"uncorrected_energy_over_this_in_hse06_ev": 0.13, "unpaired_electrons": 1}], "unpaired_electrons_tried_in_either_method": [1], "starts": {"HSE06": 3, "r²SCAN": 14}, "largest_force_ev_per_angstrom": 0.015, "relaxed_positions_of_atoms_that_moved_over_0.15_angstrom": {"O4": [8.54, 8.92, 5.49], "O5": [0.94, 8.52, 0.86], "O14": [10.64, 7.21, 3.31], "O18": [5.18, 5.92, 8.7], "O20": [2.66, 5.63, 5.58], "O57": [7.85, 7.96, 2.37], "Zr85": [1.05, 6.61, 1.64], "Zr90": [9.33, 0.46, 4.66], "Zr97": [6.85, 9.79, 2.53], "Zr99": [11.02, 9.34, 10.61], "Ca109": [9.97, -1.64, 2.13]}}, {"charge": "0", "unpaired_electrons": 0, "carriers": "some trapped elsewhere in the film", "lowest_of_the_charges_tried_at_fermi_levels": "above 4.50 eV", "formation_energy_in_r2scan_ev": -1.33, "bonds_of_the_added_Ca": "O at 2.22, O at 2.25, O at 2.26, O at 2.38, O at 2.40, O at 2.52 Å", "trapped_pairs": [{"what": "a pair of electrons", "mainly_on": [{"atom": "Zr74", "share": 0.25, "from_the_added_atom_angstrom": 8.1, "bonds": "O at 2.14, O at 2.17, O at 2.22, O at 2.24, O at 2.25, O at 2.36, O at 2.47 Å"}, {"atom": "Zr104", "share": 0.22, "from_the_added_atom_angstrom": 6.2, "bonds": "O at 2.08, O at 2.14, O at 2.15, O at 2.16, O at 2.19, O at 2.20 Å"}, {"atom": "Zr107", "share": 0.15, "from_the_added_atom_angstrom": 6.6, "bonds": "O at 2.06, O at 2.08, O at 2.09, O at 2.12, O at 2.28, O at 2.30 Å"}]}], "other_minima": [{"uncorrected_energy_over_this_in_hse06_ev": 0.22, "unpaired_electrons": 2}], "unpaired_electrons_tried_in_either_method": [0, 2], "starts": {"HSE06": 2, "r²SCAN": 20}, "largest_force_ev_per_angstrom": 0.013, "relaxed_positions_of_atoms_that_moved_over_0.15_angstrom": {"O5": [0.94, 8.53, 0.85], "O10": [1.79, 7.08, 8.36], "O14": [10.64, 7.21, 3.3], "O18": [5.3, 5.88, 8.71], "O20": [2.61, 5.64, 5.57], "O29": [0.1, 1.14, 4.21], "O35": [4.83, 6.84, 5.65], "O55": [4.93, 5.16, 11.51], "O57": [7.88, 7.99, 2.38], "O70": [1.7, 10.89, 6.6], "Zr74": [4.73, 4.94, 6.62], "Zr85": [1.07, 6.61, 1.62], "Zr90": [9.3, 0.45, 4.66], "Zr93": [4.96, 2.2, 3.38], "Zr97": [6.85, 9.79, 2.53], "Zr99": [11.03, 9.35, 10.59], "Zr107": [3.42, 6.51, 9.48], "Ca109": [9.96, -1.64, 2.12]}}]}